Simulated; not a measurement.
{"formula": "Ti3Pd2In3", "space_group": "Immm", "property": "magnetic ground state among collinear orders", "method": {"name": "r²SCAN", "program": "dft", "known_error": "On metals with no moment on V to Ni or in an f shell in our tests, it told rightly whether a magnet has a net moment or is an antiferromagnet in 4 of 7, gave moments to 7 of 18 that have no magnetic order, and made weak magnets' moments several times too large. Its competing phases and elements may have used any of our builds. Put on one zero, their energies agreed within 0.13 meV per atom in nine of ten, but about one magnetic run in fifty ended in another state."}, "notes": ["The moments are spins alone, and a site's is that within a sphere whose radius is about 0.4 of its atom's shortest bond.", "A label such as Ti1 counts that element's sites, in the structure's order.", "r²SCAN can give a metal moments that are too large, or that the real one lacks, and can choose the wrong order."], "caution": "Some of these results are doubtful; see the notes after them.", "structure": {"cell": {"a": 4.261, "b": 4.322, "c": 15.567}, "sites": [["Ti", "2a", 0, 0, 0], ["Ti", "4j", 0.5, 0, 0.1353], ["Pd", "4i", 0, 0, 0.2478], ["In", "2c", 0.5, 0.5, 0], ["In", "4j", 0.5, 0, 0.3633]], "relaxed_in": "r²SCAN", "starting_structure": "a calculated one from the Alexandria database"}, "values": {"magnetic_order": "antiferromagnetic", "kind_of_order_is_decided_in_this_method": true, "net_moment_μB_per_formula_unit": 0.0, "site_moments_μB": {"Ti1": [1.11, -1.11], "Ti2": [0.62, -0.62]}, "list_of_orders": [{"order": "the ground state's order (spins opposed in none of the Ti1–Ti2 pairs at 2.99 Å, none of the Ti1–Ti1 pairs at 4.25 Å, all at 4.33 Å and half of the Ti2–Ti2 pairs at 4.70 Å)", "energy_meV_per_magnetic_atom": -15.7}, {"order": "spins opposed in none of the Ti1–Ti2 pairs at 2.99 Å, none of the Ti1–Ti1 pairs at 4.25 Å, none at 4.33 Å and all of the Ti2–Ti2 pairs at 4.70 Å", "energy_meV_per_magnetic_atom": -7.4}, {"order": "parallel spins", "energy_meV_per_magnetic_atom": 0}, {"order": "spins opposed in all of the Ti1–Ti2 pairs at 2.99 Å, none of the Ti1–Ti1 pairs at 4.25 Å, none at 4.33 Å and all of the Ti2–Ti2 pairs at 4.70 Å (0.4 μB on Ti)", "energy_meV_per_magnetic_atom": 43}]}, "ground_state": {"method": "r²SCAN", "program": "dft", "energy_above_hull_meV_per_atom": 24}, "notes_on_the_results": {"notes": ["By their coarse meshes of k-points, the list's energies can be several meV off.", "The crystal lies 24 meV per atom above another structure of this formula, one from OQMD in space group P-62m.", "Spins are parallel out to 4.26 Å, and opposed in all of the Ti1–Ti1 pairs at 4.32 Å and in all of the Ti2–Ti2 pairs at 4.32 Å.", "This is the lowest state found from 12 collinear starts. The list's distances and energies, per Ti, are from rougher runs with fewer k-points, on the structure relaxed from parallel spins. With the two compared states relaxed and with the full k-points, this state lies 15.5 meV per Ti below parallel spins. The list leaves out further states, from +7.0 up."]}}